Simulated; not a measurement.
{"formula": "PrCo9Si4", "space_group": "I4/mcm", "property": "electric field gradients and quadrupole couplings", "method": {"name": "r²SCAN", "program": "our DFT code", "known_error": "In our tests on 74 crystals, none a known magnet or with a U, 83 quadrupole couplings lay typically 10% from the measured ones, but small ones can be far off, and in four salts with nearly degenerate d orbitals Fe's Mössbauer splittings were mostly 1.6 to 3 times too large."}, "notes": ["The gradients are for atoms at rest. Vzz is the tensor's principal value of largest size. A coupling is the size of eQVzz/h, for the isotope's tabulated quadrupole moment Q (Stone, IAEA, INDC(NDS)-0833, 2021). A site's number counts its element's sites in the structure's order.", "The gradients are those of the magnetic state, whose order, uneven filling of the orbitals or slight distortion can give a site a gradient or an asymmetry that the structure's symmetry forbids. Where it makes a site's atoms differ, the largest is given. An NQR line leaves out the hyperfine field of that order, which would split it.", "In our tests on five metals of lanthanides with 4f in the core, each relaxed in both codes, our DFT code's and VASP's gradients at atoms other than the lanthanide and Pt differed by up to a quarter, and small ones and their asymmetries by more.", "Any hyperfine field from the 4f moments of Pr is left out.", "The remaining notes are on the crystal's structure and ground state.", "Pr is calculated as trivalent, with its 4f electrons held in the core, so their moment and levels are left out. Its PAW file is pslibrary's, regenerated with an added f projector that was set by agreement with VASP.", "r²SCAN can give a metal moments that are too large, or that the real one lacks, and can choose the wrong order."], "caution": "Some of these results are doubtful; see the notes after them.", "structure": {"cell": {"a": 7.706, "c": 11.586}, "sites": [["Pr", "4a", 0, 0, 0.25], ["Co", "4d", 0, 0.5, 0], ["Co", "16k", 0.0679, 0.1969, 0], ["Co", "16l", 0.1277, 0.6277, 0.3201], ["Si", "16l", 0.1675, 0.6675, 0.124]], "relaxed_in": "r²SCAN", "starting_structure": "a calculated one from the Materials Project"}, "values": {"sites": {"Pr": {"Vzz_1e21_V_per_m2": null}, "Co1": {"Vzz_1e21_V_per_m2": -4.79, "asymmetry": 0.04, "Vzz_axis": "at right angles to c", "isotope": "59Co", "quadrupole_coupling_size_MHz": 48.7, "highest_NQR_line_MHz": 10.4}, "Co2": {"Vzz_1e21_V_per_m2": -2.86, "asymmetry": 0.55, "Vzz_axis": "at right angles to c", "isotope": "59Co", "quadrupole_coupling_size_MHz": 29.1, "highest_NQR_line_MHz": 6.03}, "Co3": {"Vzz_1e21_V_per_m2": 5.11, "asymmetry": 0.11, "Vzz_axis": "at 67° to its shortest bond (to Si)", "isotope": "59Co", "quadrupole_coupling_size_MHz": 51.9, "highest_NQR_line_MHz": 11.1}, "Si": {"Vzz_1e21_V_per_m2": -1.87, "asymmetry": 0.47}}}, "ground_state": {"method": "r²SCAN", "program": "our DFT code", "energy_above_hull_meV_per_atom": 0, "magnetic_order_without_4f_moments": "ferromagnetic"}, "notes_on_the_results": {"notes": ["In 10²¹ V/m², Vzz comes out as +3.65 (asymmetry 0.00) at Pr. That isn't given as a value, since the 4f electrons are frozen as a round shell, which leaves out their own gradient.", "By Löwdin's projections, Co1's d orbitals hold 7.91 electrons, and dxy + dx²−y² − (dxz + dyz)/2 − dz² is −0.27, with z along the axis of Vzz; Co2's d orbitals hold 7.80 electrons, and dxy + dx²−y² − (dxz + dyz)/2 − dz² is −0.02, with z along the axis of Vzz; Co3's d orbitals hold 7.96 electrons, and dxy + dx²−y² − (dxz + dyz)/2 − dz² is +0.11, with z along the axis of Vzz. These counts move charge from anions to cations, so they compare only between sites with like neighbours, and to about 0.03 electron. A positive imbalance makes Vzz more positive, but uneven p orbitals, which aren't counted, often outweigh it.", "At Si, a coarser mesh of k-points may change the gradient by up to a quarter, or by 0.04 × 10²¹ V/m² where it is small."]}, "run_times": {"this_property": ["Our DFT code, r²SCAN single point with electric field gradients, 2 runs (28 atoms, spin-polarised): 40 s (144 k-points) and 68 s (7×7×7 k-mesh) on 16 vCPUs (AMD EPYC).", "Our DFT code, r²SCAN single point (28 atoms, 400 k-points, spin-polarised): 1.7 min on 16 vCPUs (AMD EPYC).", "Together these used 57 vCPU-minutes."]}}